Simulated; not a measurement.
{"formula": "Zn2Fe3RhO8", "space_group": "R-3m", "property": "magnetic ground state among collinear orders", "method": {"name": "r²SCAN+U (U = 2.5 eV on Fe)", "program": "dft", "known_error": "On oxides and halides with a U in our tests, it told rightly whether a magnet has a net moment or is an antiferromagnet in 158 of 184, missed measured ordered moments by 0.3 μB on average, and gave an order to 10 of 11 that really have none. Its competing phases and elements may have used one too. Put on one zero, their energies agreed within 0.13 meV per atom in nine of ten, but about one magnetic run in fifty ended in another state."}, "notes": ["The moments are spins alone, and a site's is that within a sphere whose radius is about 0.4 of its atom's shortest bond.", "A label such as O1 counts that element's sites, in the structure's order.", "In our tests on oxides, the gap in r²SCAN with a U missed measured ones by 0.5 eV on average, and was about as often too wide as too narrow."], "caution": "Some of these results are doubtful; see the notes after them.", "structure": {"cell": {"a": 5.986, "c": 14.63}, "sites": [["Zn", "6c", 0, 0, 0.373], ["Fe", "9d", 0.5, 0, 0.5], ["Rh", "3a", 0, 0, 0], ["O", "6c", 0, 0, 0.2395], ["O", "18h", 0.155, 0.845, 0.0874]], "relaxed_in": "r²SCAN+U (U = 2.5 eV on Fe)", "starting_structure": "a guess, made by putting other elements into another crystal's structure, and relaxing or resizing it with learned potentials"}, "values": {"magnetic_order": "antiferromagnetic", "kind_of_order_is_decided_in_this_method": true, "net_moment_μB_per_formula_unit": 0.0, "site_moments_μB": {"Fe": [4.01, -4.01], "O1": [0.28, -0.28], "O2": [0.19, -0.19]}, "list_of_orders": [{"order": "the ground state's order (spins opposed in none of the Fe–Fe pairs at 2.99 Å and half at 5.18 Å)", "energy_meV_per_magnetic_atom": -6.7}, {"order": "spins opposed in 1/3 of the Fe–Fe pairs at 2.99 Å and half at 5.18 Å", "energy_meV_per_magnetic_atom": -1.1}, {"order": "parallel spins", "energy_meV_per_magnetic_atom": 0}, {"order": "spins opposed in 2/3 of the Fe–Fe pairs at 2.99 Å and 1/3 at 5.18 Å", "energy_meV_per_magnetic_atom": 5.4}]}, "ground_state": {"method": "r²SCAN+U", "program": "dft", "energy_above_hull_meV_per_atom": 0}, "notes_on_the_results": {"notes": ["By their coarse meshes of k-points, the list's energies can be several meV off.", "Spins are parallel out to 2.99 Å, and opposed in half of the Fe–Fe pairs at 5.18 Å and in half at 5.98 Å. The spins form alternating (001) layers, 4.9 Å apart.", "This is the lowest state found from eight collinear starts. The list's distances and energies, per Fe, are from rougher runs with fewer k-points, on the structure relaxed from parallel spins. With the full k-points, and relaxed only where that promised a gain, this state lies 6.7 meV per Fe below parallel spins. Relaxing this order promised next to no gain, so its structure is the one to which the parallel start relaxed. The list leaves out further states, from +7.7 up."]}}